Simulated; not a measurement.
{"formula": "Ta4Nb5Ru", "space_group": "P4/mmm", "property": "optical response and colour of a metal", "method": {"name": "r²SCAN", "program": "dft", "known_error": "In our tests on 21 metals, its reflectance near 633 nm missed the measured one by 4 percentage points in the median, but by 19 to 28 in copper, TiN and AuAl₂, and in an earlier test by 38 in VN."}, "notes": ["The spectrum is that of independent particles, without local fields or spin–orbit coupling. The free electrons' damping isn't calculated, but taken as 0.1 eV. The transitions between bands are smeared by 0.1 eV, and their lifetimes, which would smooth peaks and dips, are left out.", "A reflectance is a flat surface's at normal incidence, and the colour is that of its mirror reflection in daylight. They and ε are means over polarisations. The film is free-standing and has that mean ε, and the sunlight is AM1.5G. The sphere is far smaller than the wavelength, and a value for a range is a mean over photon energy.", "The lowest plasmon is taken as the first energy at which ε₁ rises through zero with an ε₂ under 2, or under 5 if that zero is sharp. The strongest peak of energy loss can lie far higher. Over 8 eV ε₁ often grazes zero, so the plasmon can be many eV wide, and another zero could have counted. Its energy hasn't been tested against measurement."], "values": {"unscreened_plasma_energy_of_free_electrons_eV": 6.6, "least_unscreened_plasma_energy_over_polarisations_eV": 4.41, "polarisation_of_plasmon_and_onset": "across c", "lowest_plasmon_eV": 21.61, "interband_onset_eV": null, "reflectance_percent": {"450 nm": 52, "550 nm": 56, "633 nm": 63, "650 nm": 64}, "permittivity_at_633_nm": {"ε1": -8.0, "ε2": 21}, "interband_ε2": {"0.5 eV": 95, "0.75 eV": 39, "1 eV": 29, "1.25 eV": 27, "1.5 eV": 28, "2 eV": 20, "3 eV": 18, "5 eV": 18}, "plasmonic_quality_−ε1/ε2_at_633_nm": 0.39, "colour_CIELAB": {"L*": 80, "a*": 3, "b*": 5, "C*": 6}, "sunlight_absorbed_by_an_opaque_piece_percent": 33, "daylight_through_a_10_nm_film_percent": 23, "width_of_hyperbolic_range_eV": 0.0, "absorption_of_a_small_sphere_in_water_um2_per_um3": {"400 to 700 nm": 14, "700 to 1350 nm": 3.9}, "mean_interband_ε2_from_800_to_2500_nm": 37}, "structure": {"cell": {"a": 3.258, "c": 16.524}, "sites": [["Ta", "2g", 0, 0, 0.1019], ["Ta", "2g", 0, 0, 0.3039], ["Nb", "1c", 0.5, 0.5, 0], ["Nb", "2h", 0.5, 0.5, 0.2044], ["Nb", "2h", 0.5, 0.5, 0.4057], ["Ru", "1b", 0, 0, 0.5]], "relaxed_in": "r²SCAN", "starting_structure": "a calculated one from the Alexandria database"}, "ground_state": {"method": "r²SCAN", "program": "dft", "energy_above_hull_meV_per_atom": 60, "magnetic_order": "none"}, "notes_on_the_results": {"notes": ["The free electrons' plasma energy is 6.60 eV (7.5 across c and 4.4 along c). The plasmon is given for light polarised across c, where the crystal conducts best. That polarisation's ε₁ first rises through zero at 4.39 eV, but with an ε₂ of 14 that is too damped to count as a plasmon. The lowest zero that is sharp, or has little loss, is the plasmon at 21.61 eV.", "Up to 8 eV, the mean ε₂ of the transitions between bands has a local peak of 18 at 5.0 eV. For light polarised across c, the ε₂ of the transitions between bands is already over 1 at 0.3 eV, the lowest energy that is looked at, so no onset is given. A clear window, in which it stays under 1 just above the plasmon, is looked for only where the plasmon lies under 5 eV.", "The absorption of a small sphere of it in water has no strong, clear peak between 0.5 and 5 eV, but rises to 30 μm² per μm³ by 5 eV. The sphere's plasmon needs ε₁ near −3.5 and a small ε₂.", "From 2.47 eV to 4.39 eV, ε₁ is negative for one polarisation and positive for another. But to count as hyperbolic it has to be larger in size than ε₂ in both, and no such range is 0.05 eV wide. Within that stretch it comes nearest at 3.08 eV, where ε is −1.9 + 18i across c and 2.3 + 18i along c."]}, "run_times": {"this_property": ["r²SCAN single point with independent-particle optics (10 atoms, 507 k-points, 172 bands, k·p interpolation between the k-points): 3.4 min on 4 vCPUs (AMD EPYC)."]}}